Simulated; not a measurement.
{"formula": "Zr5Ge3", "space_group": "P6_3/mcm", "property": "vacancy", "of": {"defect": "Zr vacancy", "site": ["Zr", "4d", "1/3", "2/3", 0], "charge": 0}, "method": {"name": "r²SCAN supercell, relaxed in a fixed cell", "program": "dft", "known_error": "In 25 pure metals the vacancy's energy was 0.3 eV from the measured one on average and up to 1.1 eV off; no alloy or metallic compound was checked, and of magnetic compounds only two oxides, whose O vacancies were 0.3 and 0.9 eV too high."}, "notes": ["It is in a supercell of 48 atoms that repeats every 9.8 Å.", "In the compound the chemical potential of Zr is at most its element's, and wherever it is lower, the vacancy costs less by as much.", "An element's sites are numbered in the order in which the structure lists them."], "values": {"formation_energy_with_its_atom_put_in_its_element_eV": 2.48, "the_same_with_no_atom_moved_eV": 2.76, "element_as": "ω-Zr (space group P6/mmm, lower in r²SCAN than its usual form)", "change_of_net_moment_muB": 0.0}, "structure": {"cell": {"a": 8.085, "c": 5.613}, "sites": [["Zr", "4d", "1/3", "2/3", 0], ["Zr", "6g", 0.2541, 0, 0.25], ["Ge", "6g", 0.6126, 0, 0.25]], "relaxed_in": "r²SCAN", "starting_structure": "a calculated one from the Materials Project"}, "ground_state": {"method": "r²SCAN", "program": "dft", "energy_above_hull_meV_per_atom": 0, "magnetic_order": "none"}, "notes_on_the_results": {"notes": ["Of the sites that DFT relaxed, the cheapest is Zr1.", "Relaxing moves the nearest atoms: 2 Zr by 0.18 Å inwards on average; 6 Ge by 0.01 Å inwards on average.", "A learned potential (PET-OMat) gave DFT its first guesses, and found no other low minimum by pushing the atoms around this vacancy. Also relaxed: Zr2, 0.82 eV higher (its largest move is Ge's 0.14 Å)."]}, "run_times": {"this_property": ["The learned potential PET-OMat, relaxations of a supercell with a vacancy (47 atoms, 2 defect positions): 17 s on 16 vCPUs (Intel Xeon).", "r²SCAN relaxation in a fixed cell, 3 runs (3×3×3 k-mesh): from 2.2 min (47 atoms, 3 steps) to 5.0 min (48 atoms, 3 steps) on 16 vCPUs, summing to 10 min.", "r²SCAN single point, 8 runs: from 19 s (47 atoms, 3×3×3 k-mesh) to 3.0 min (47 atoms, 175 k-points) on 16 vCPUs (AMD EPYC), summing to 11 min.", "r²SCAN single point (16 atoms, 81 k-points): 23 s on 4 vCPUs (Intel Xeon).", "Together these used 5.8 vCPU-hours.", "Its runs, timed or not, include those on the perfect crystal, but not any shared ones behind its element's energy."]}}